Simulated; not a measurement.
{"formula": "Cs2Cu2HfSe4", "space_group": "C222", "property": "spin–orbit splittings at the band edges", "method": {"name": "r²SCAN with spin–orbit coupling", "program": "dft", "known_error": "In our tests on 11 semiconductors with no atom heavier than tellurium, r²SCAN's split-off energies were typically 5% under the measured ones (in Carrier and Wei, arXiv:cond-mat/0403409), while its gaps are usually too narrow, and its spin splittings have had only one test against measurement (Sakano et al., arXiv:1205.3005)."}, "notes": ["The bands, and so the gap, were made self-consistent with spin–orbit coupling, with no atom moved.", "Coordinates of k are in the reciprocal axes of the conventional cell.", "The remaining notes are on the crystal's structure and ground state.", "r²SCAN+rVV10 puts Cu's and Ag's filled d levels too high, so such a compound's gap is typically 0.6 to 1.1 eV too narrow, and can close."], "values": {"r²SCAN_gap_without_the_coupling_eV": 2.07, "r²SCAN_gap_with_the_coupling_eV": 2.04, "valence_top_at": "near k = (0, 0, 0.21)", "conduction_bottom_at": "zone-boundary point k = (0, 1, 0)", "valence_spin_splitting_meV": 33, "conduction_spin_splitting_meV": 0, "conduction_spin_splitting_coefficient_α_eV_Å": 0.1}, "structure": {"cell": {"a": 5.9, "b": 14.4, "c": 5.904}, "sites": [["Cs", "4k", 0.25, 0.25, 0.2585], ["Cu", "2a", 0, 0, 0], ["Cu", "2c", 0.5, 0, 0.5], ["Hf", "2b", 0, 0.5, 0], ["Se", "8l", 0.2515, 0.4046, 0.7496]], "relaxed_in": "r²SCAN+rVV10", "starting_structure": "a calculated one, made by putting other elements into a structure from the Materials Project or the Crystallography Open Database and relaxing it with the learned potential PET-OMat"}, "ground_state": {"method": "r²SCAN+rVV10", "program": "dft", "energy_above_hull_meV_per_atom": 5, "magnetic_order": "none"}, "notes_on_the_results": {"notes": ["Without the coupling, neither edge is a threefold level that lies clear of the other bands, so no split-off energy is given.", "Spins at the valence edge: the band's two branches lie 33 meV apart, with their spins along [0 0 1]. The edge is a valley away from the k-points at which time reversal makes them meet, so it has no linear coefficient. Of such points the band comes nearest to the edge at the zone-boundary point k = (0, 0, 0.5), 24 meV lower, near which its branches part by 2αk, with α of 0.12 eV Å along [0 0 1] and next to nothing across it.", "Spins at the conduction edge: the band's two branches lie within 1 meV of each other. Near the zone-boundary point k = (0, 1, 0) they part by 2αk, with a linear coefficient α of 0.10 eV Å along [1 0 0] and under 0.05 across it. The spins point towards the point or away from it, in a radial pattern, one way where k lies along [0 0 1] and the other way where it lies across that. Their component along any one axis makes up at most 81% of their squared length, with each direction of k weighted by its splitting squared. Rashba's pattern makes up 0% of the spins' squared length, with the same weights."]}, "run_times": {"this_property": ["r²SCAN single point, 2 runs (9 atoms): 7 s (36 k-points) and 15 s (160 k-points) on 4 vCPUs (AMD EPYC).", "r²SCAN single point with band energies, 2 runs (9 atoms, 36 k-points): 9 s (bands at 11 k-points) and 19 s (bands at 64 k-points) on 4 vCPUs (AMD EPYC).", "r²SCAN+SOC single point with band energies (9 atoms, 36 k-points, with a search for the band edges over many further k-points): 24 s on 16 vCPUs (AMD EPYC).", "Together these used 9.7 vCPU-minutes."]}}